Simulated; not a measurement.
{"formula": "Sb3NS3", "space_group": "P6_3/m", "property": "electric field gradients and quadrupole couplings", "method": {"name": "r²SCAN+rVV10", "program": "dft", "known_error": "In our tests on 74 crystals, 83 quadrupole couplings of various elements lay typically 10% from the measured ones, and within 25% four times in five, though small ones can be far off."}, "notes": ["The gradients are for atoms at rest. Vzz is the tensor's principal value of largest size. A coupling is the size of eQVzz/h, for the isotope's tabulated quadrupole moment Q (Stone, IAEA, INDC(NDS)-0833, 2021).", "Spin–orbit coupling is left out, which can move the gradients at and beside Sb. In our tests it moved some heavy elements' by next to nothing, and Bi's in Bi₂Se₃ by over half.", "The remaining notes are on the crystal's structure and ground state.", "Without spin–orbit coupling, a narrow gap in r²SCAN+rVV10 of a compound of Sb, Te, Hg or Tl can be too wide as well as too narrow."], "values": {"sites": {"Sb": {"Vzz_1e21_V_per_m2": -30.0, "asymmetry": 0.16, "Vzz_axis": "at right angles to c", "isotope": "121Sb", "quadrupole_coupling_size_MHz": 394, "highest_NQR_line_MHz": 118}, "N": {"Vzz_1e21_V_per_m2": -5.35, "asymmetry": 0.0, "isotope": "14N", "quadrupole_coupling_size_MHz": 2.65, "highest_NQR_line_MHz": 1.98}, "S": {"Vzz_1e21_V_per_m2": -6.72, "asymmetry": 0.57, "isotope": "33S", "quadrupole_coupling_size_MHz": 11.3, "highest_NQR_line_MHz": 5.93}}}, "structure": {"cell": {"a": 8.524, "c": 5.542}, "sites": [["Sb", "6h", 0.1032, 0.4194, 0.25], ["N", "2c", "1/3", "2/3", 0.25], ["S", "6h", 0.3928, 0.334, 0.25]], "relaxed_in": "r²SCAN+rVV10", "starting_structure": "a calculated one from the Alexandria database"}, "ground_state": {"method": "r²SCAN+rVV10", "program": "dft", "energy_above_hull_meV_per_atom": 103, "magnetic_order": "none"}, "notes_on_the_results": {"notes": ["By Löwdin's projections, Sb's p orbital along the axis of Vzz holds 0.83 electrons, and the two across it 0.73 each on average. These counts move charge from anions to cations, so they compare only between sites with like neighbours, and to about 0.03 electron. In our tests an imbalance of under 0.2 electron followed the gradient poorly."]}, "run_times": {"this_property": ["r²SCAN+rVV10 single point with electric field gradients (14 atoms, 175 k-points): 18 s on 4 vCPUs (AMD EPYC).", "r²SCAN+rVV10 single point (14 atoms, 175 k-points): 21 s on 4 vCPUs (AMD EPYC).", "Together these used 2.6 vCPU-minutes."]}}